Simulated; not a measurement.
{"formula": "Co3VSe2S2", "space_group": "Cmm2", "property": "magnetic ground state among collinear orders", "method": {"name": "r²SCAN", "program": "dft", "known_error": "On insulators without a U in our tests, it told rightly whether a magnet has a net moment or is an antiferromagnet in 124 of 135, missed measured ordered moments by 0.4 μB on average, and gave an order to 9 of 22 that really have none. Its competing phases and elements may have used one too. Put on one zero, their energies agreed within 0.13 meV per atom in nine of ten, but about one magnetic run in fifty ended in another state."}, "notes": ["The moments are spins alone, and a site's is that within a sphere whose radius is about 0.4 of its atom's shortest bond.", "A label such as Co1 counts that element's sites, in the structure's order.", "r²SCAN's large moments can open a gap in a chalcogenide or pnictide of Fe, Co or Ni that is really a metal, as FeSe is, though a real gap may also be over twice as wide.", "r²SCAN puts the magnetic metals Cr, Fe and Co too low in energy beside many of their compounds, so this crystal's energy above the hull may be too high."], "caution": "Some of these results are doubtful; see the notes after them.", "values": {"magnetic_order": "antiferromagnetic", "kind_of_order_is_decided_in_this_method": true, "net_moment_μB_per_formula_unit": 0.0, "site_moments_μB": {"Co1": [1.81, -1.81], "Co2": [1.78, -1.78], "V": [0.17, -0.17], "Se": 0.0}, "list_of_orders": [{"order": "the ground state's order (spins opposed in half of the Co1–Co2 pairs at 3.70 Å, all of the Co2–Co2 pairs at 3.79 Å, none at 3.83 Å, half of the Co1–Co2 pairs at 3.94 Å and 2/3 of the Co1–Co1 pairs at 5.40 Å)", "energy_meV_per_magnetic_atom": -36}, {"order": "spins opposed in half of the Co1–Co2 pairs at 3.70 Å, all of the Co2–Co2 pairs at 3.79 Å, none at 3.83 Å, half of the Co1–Co2 pairs at 3.94 Å and all of the Co1–Co1 pairs at 5.40 Å", "energy_meV_per_magnetic_atom": -21}, {"order": "spins opposed in half of the Co1–Co2 pairs at 3.70 Å, none of the Co2–Co2 pairs at 3.79 Å, all at 3.83 Å, half of the Co1–Co2 pairs at 3.94 Å and 2/3 of the Co1–Co1 pairs at 5.40 Å", "energy_meV_per_magnetic_atom": -16.7}, {"order": "spins opposed in all of the Co1–Co2 pairs at 3.70 Å, none of the Co2–Co2 pairs at 3.79 Å, none at 3.83 Å, none of the Co1–Co2 pairs at 3.94 Å and 1/3 of the Co1–Co1 pairs at 5.40 Å", "energy_meV_per_magnetic_atom": -12.2}, {"order": "parallel spins on Co1 and Co2 with V opposed", "energy_meV_per_magnetic_atom": 0}]}, "structure": {"cell": {"a": 7.486, "b": 7.789, "c": 5.37}, "sites": [["Co", "2a", 0, 0, 0], ["Co", "4c", 0.25, 0.25, 0.4548], ["V", "2a", 0, 0, 0.5015], ["Se", "4e", 0, 0.253, 0.7416], ["S", "4d", 0.24, 0, 0.2521]], "relaxed_in": "r²SCAN", "starting_structure": "a calculated one from the Open Quantum Materials Database"}, "ground_state": {"method": "r²SCAN", "program": "dft", "energy_above_hull_meV_per_atom": 33}, "notes_on_the_results": {"notes": ["By their coarse meshes of k-points, the list's energies can be several meV off.", "Spins are opposed in half of the Co1–Co2 pairs at 3.64 Å and in none of the Co2–Co2 pairs at 3.74 Å. The spins form (010) layers 1.9 Å apart, two up and two down.", "This is the lowest state found from 18 collinear starts. The list's distances and energies, per Co, are from rougher runs with fewer k-points, on the structure to which parallel spins first relaxed. With the two compared states relaxed and with the full k-points, this state lies 52 meV per Co below the state whose large Co spins are parallel. The list leaves out further states, from −11.2 up. In the list, the state at 0 is a metal.", "Parallel spins gain 17.2 meV per Co by a distortion that changes the crystal's symmetry, to which an opposed order led, and the comparison allows for that.", "In its magnetic order, a distortion strains the crystal by up to 0.9% and shifts atoms by up to 0.07 Å, which is averaged out in the structure that is given."]}}